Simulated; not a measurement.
{"formula": "TbHoCF2", "space_group": "P3m1", "property": "band gap", "method": {"name": "HSE06, without phonons or spin–orbit coupling", "program": "our DFT code", "known_error": "In our tests on six semiconductors with 4f electrons in the core, HSE06's gap was narrower than the measured one, mostly an edge of absorption, by 0.35 eV on average and by up to 0.6."}, "notes": ["Real 4f levels can lie within the gap, and absorb light below it.", "The remaining notes are on the crystal's structure and ground state.", "Tb and Ho are calculated as trivalent, with their 4f electrons held in the core, so those moments and levels are left out. Their PAW files are pslibrary's, regenerated with an added f projector that was set by agreement with VASP."], "structure": {"cell": {"a": 3.659, "c": 6.289}, "sites": [["Tb", "1a", 0, 0, 0], ["Ho", "1b", "1/3", "2/3", 0.43], ["C", "1c", "2/3", "1/3", 0.2157], ["F", "1a", 0, 0, 0.5969], ["F", "1b", "1/3", "2/3", 0.8209]], "relaxed_in": "r²SCAN", "starting_structure": "a calculated one from the Open Quantum Materials Database"}, "values": {"band_gap_eV": 1.88, "gap_type": "indirect", "valence_top_at": "A", "conduction_bottom_at": "M", "least_direct_gap_eV": 2.06, "least_direct_gap_at": "M"}, "ground_state": {"method": "r²SCAN", "program": "our DFT code", "energy_above_hull_meV_per_atom": 1, "band_gap_eV": 1.38, "magnetic_order_without_4f_moments": "none"}, "notes_on_the_results": {"notes": ["The remaining notes are on the crystal's structure and ground state.", "Tb's filled 4f level can really lie above the anions' bands, and narrow the gap greatly. Tb₂O₃'s measured optical gap is 3.8 eV (quoted by Gillen et al., arXiv:1208.0503), while in our test HSE06 gave 5.1 with Tb's 4f shell frozen."]}, "run_times": {"this_property": ["Our DFT code, HSE06 single point with band energies (5 atoms, 243 k-points, bands at 3 k-points): 96 s on 16 vCPUs (Intel Xeon)."]}}